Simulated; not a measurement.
{"formula": "K4Pu3HfTe8", "space_group": "R-3m", "property": "orbital make-up of the electronic states", "method": {"name": "r²SCAN+rVV10, with Löwdin's projections of the states", "program": "our DFT code", "known_error": "In our tests on 61 crystals, our DFT code and VASP agreed within 0.05 eV on a centre and 1 point on a share nine times in ten, but another choice of orbitals often changes a share by 10 to 60% of itself, and typically moves a centre by 0.1 eV, or by 0.3 for an early metal's d and 0.7 for a metal's p."}, "notes": ["Our DFT code projects the states on free atoms' orbitals, made orthogonal by Löwdin's method, and our own script averages over energy, so counts and shares are approximate.", "A shell's centre is the mean energy of the middle 80% of its filled states, over all its element's atoms, and its marks are the means around their 10% and 90% points. Its count includes its share of the bonds, so a formally empty shell has one too.", "Energies are from the Fermi level, and states are counted down to −12 eV, or −17 for K 3p, Pu 6d, Hf 5d, Te 5s and Te 5p. A shell may have gaps between its marks, so its centre is a mean and needn't be a level. Weight in a distant band can pull a mark far out, and the centre too.", "In reality the 5f states of Pu are much changed by spin–orbit coupling and by correlation, which are left out, so their figures are only a rough guide.", "Densities of states are of both spins, and are converged to about 5%, except beside narrow peaks and in dips. Those at the Fermi level are averaged over about 0.1 eV, so beside a steep edge they take in its tail.", "The empty d shell of K isn't projected on, though those of Ca, Sr and Ba are. So the other atoms' figures take in part of that weight, and can read up to about a fifth higher than they would beside one of those three.", "The rest of the states lies in shells that aren't named, such as most elements' outer s, or in no orbital, as between the atoms. Most metals' empty p shells aren't projected on, so their neighbours' counts and shares take in part of that weight.", "The d shell of Pu is wide enough to take in part of the neighbours' states, so its weight in the filled states and at the Fermi level can be too high.", "These states are calculated without spin–orbit coupling, which would split Hf 5d and Te 5p.", "The remaining notes are on the crystal's structure and ground state.", "A partly filled 5f shell has several states in r²SCAN, and a calculation can end in one that is up to 0.1 eV per atom above the lowest, with another gap and another ranking of the magnetic orders. In our tests, r²SCAN's volumes for metals with moments on plutonium ran from 6% too small to 10% too large.", "The ground state's moments on plutonium are the spins alone, without the orbital moments that spin–orbit coupling brings. The real moments on plutonium, and their order, may be quite different, and in many such metals they vanish.", "r²SCAN+rVV10 can give a metal moments that are too large, or that the real one lacks, and can choose the wrong order."], "caution": "The crystal's structure or ground state is in some doubt; see the notes after the results.", "values": {"filled_shells": {"K 3p": {"electrons_per_atom": 6.0, "centre_eV": -15.08, "lower_mark_eV": -15.7, "upper_mark_eV": -14.9}, "Pu 6d": {"electrons_per_atom": 2.0, "centre_eV": null, "lower_mark_eV": null, "upper_mark_eV": -2.3}, "Pu 5f": {"electrons_per_atom": 5.5, "centre_eV": -1.0, "lower_mark_eV": -2.0, "upper_mark_eV": -0.5}, "Hf 5d": {"electrons_per_atom": 2.6, "centre_eV": null, "lower_mark_eV": null, "upper_mark_eV": -2.2}, "Te 5s": {"electrons_per_atom": 1.7, "centre_eV": -11.42, "lower_mark_eV": -11.9, "upper_mark_eV": -10.6}, "Te 5p": {"electrons_per_atom": 4.7, "centre_eV": -3.0, "lower_mark_eV": -4.2, "upper_mark_eV": -2.0}}, "states_at_the_fermi_level_per_eV_per_atom": 0.53, "mean_states_per_eV_per_atom_in_ranges_from_the_fermi_level": {"−1.5 to 0 eV": 0.63, "−0.3 to 0 eV": 0.21, "0 to 0.3 eV": 0.57, "0 to 1.5 eV": 0.54}, "shares_at_the_fermi_level_percent": {"Pu 5f": 82, "Pu 6d": 7, "Hf 5d": 5, "Te 5p": 3, "the rest": 2}, "states_at_the_fermi_level_per_eV_per_atom_of_its_element": {"Pu 6d": 0.21, "Pu 5f": 2.33, "Hf 5d": 0.45, "Te 5s": 0.004, "Te 5p": 0.031}}, "structure": {"cell": {"a": 9.011, "c": 24.18}, "sites": [["K", "3a", 0, 0, 0], ["K", "9e", 0.5, 0, 0], ["Pu", "9d", 0.5, 0, 0.5], ["Hf", "3b", 0, 0, 0.5], ["Te", "6c", 0, 0, 0.24], ["Te", "18h", 0.1551, 0.8449, 0.5692]], "relaxed_in": "r²SCAN+rVV10", "starting_structure": "a calculated one from the Alexandria database"}, "ground_state": {"method": "r²SCAN+rVV10", "program": "our DFT code", "energy_above_hull_meV_per_atom": 2, "magnetic_order": "ferromagnetic", "kind_of_order_is_decided_in_this_method": false}, "notes_on_the_results": {"notes": ["Part of Pu 6d lies far down, among the s bands, which pull its lower mark down to −11.4 eV, and can pull its centre too, which comes out at −4.45 eV, so neither is given as a value.", "Part of Hf 5d lies far down, among the s bands, which pull its lower mark down to −8.5 eV, and can pull its centre too, which comes out at −3.72 eV, so neither is given as a value.", "Within 1.5 eV of the Fermi level the density of states, per eV and atom and averaged over about 0.1 eV, is highest (1.67) at −0.65 eV. It stays above half of that from −0.72 to −0.53 eV. Unaveraged, it is under 0.002, as in a gap or a very light band, from about −0.47 to −0.12 eV.", "The remaining notes are on the crystal's structure and ground state.", "The magnetic order is undecided, since the lowest states are too close to rank with confidence.", "The ground state's Fermi level lies less than 0.1 eV above a gap of about 0.4 eV, with 1 electron between them for every 16 atoms. DFT can miss strong correlation in the 5f bands of plutonium, so the real states at the Fermi level may be quite different.", "Spin–orbit coupling takes the ground state's density of states at the Fermi level from 0.53 to 0.92 per eV per atom. So large a change may come from a sharp peak, and is then unreliable."]}, "run_times": {"this_property": ["Our DFT code, r²SCAN+rVV10 single point with density of states (16 atoms, 5×5×5 k-mesh, 9×9×9 k-mesh for the density of states, spin-polarised): 4.2 min on 16 vCPUs (Intel Xeon)."]}}